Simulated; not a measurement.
{"formula": "Zr4Co2In4Sn", "space_group": "P2/m", "property": "orbital make-up of the electronic states", "method": {"name": "r²SCAN, with Löwdin's projections of the states", "program": "our DFT code", "known_error": "In our tests on 61 crystals, our DFT code and VASP agreed within 0.05 eV on a centre and 1 point on a share nine times in ten, but another choice of orbitals often changes a share by 10 to 60% of itself, and typically moves a centre by 0.1 eV, or by 0.3 for an early metal's d and 0.7 for a metal's p."}, "notes": ["Our DFT code projects the states on free atoms' orbitals, made orthogonal by Löwdin's method, and our own script averages over energy, so counts and shares are approximate.", "A shell's centre is the mean energy of the middle 80% of its filled states, over all its element's atoms, and its marks are the means around their 10% and 90% points. Its count includes its share of the bonds, so a formally empty shell has one too.", "Energies are from the Fermi level, and states are counted down to −12 eV, or −17 for Zr 4d, In 5s, In 5p, Sn 5s and Sn 5p. A shell may have gaps between its marks, so its centre is a mean and needn't be a level. Weight in a distant band can pull a mark far out, and the centre too.", "Densities of states are of both spins, and are converged to about 5%, except beside narrow peaks and in dips. Those at the Fermi level are averaged over about 0.1 eV, so beside a steep edge they take in its tail.", "The rest of the states lies in shells that aren't named, such as most elements' outer s, or in no orbital, as between the atoms. Most metals' empty p shells aren't projected on, so their neighbours' counts and shares take in part of that weight.", "These states are calculated without spin–orbit coupling, which would split In 5p and Sn 5p.", "The remaining notes are on the crystal's structure and ground state.", "r²SCAN puts the magnetic metals Cr, Fe and Co too low in energy beside many of their compounds, so one that has been made can seem unstable, most of all where that element is among its competing phases.", "r²SCAN can give a metal moments that are too large, or that the real one lacks, and can choose the wrong order."], "values": {"filled_shells": {"Zr 4d": {"electrons_per_atom": 3.2, "centre_eV": -2.1, "lower_mark_eV": -4.9, "upper_mark_eV": -0.5}, "Co 3d": {"electrons_per_atom": 7.8, "centre_eV": -2.2, "lower_mark_eV": -3.5, "upper_mark_eV": -1.0}, "In 5s": {"electrons_per_atom": 1.1, "centre_eV": -6.05, "lower_mark_eV": -8.5, "upper_mark_eV": -2.7}, "In 5p": {"electrons_per_atom": 2.2, "centre_eV": -2.96, "lower_mark_eV": -7.0, "upper_mark_eV": -0.7}, "Sn 5s": {"electrons_per_atom": 1.3, "centre_eV": -7.71, "lower_mark_eV": -9.9, "upper_mark_eV": -3.1}, "Sn 5p": {"electrons_per_atom": 2.7, "centre_eV": -3.24, "lower_mark_eV": -7.2, "upper_mark_eV": -0.9}}, "states_at_the_fermi_level_per_eV_per_atom": 0.28, "mean_states_per_eV_per_atom_in_ranges_from_the_fermi_level": {"−1.5 to 0 eV": 0.75, "−0.3 to 0 eV": 0.42, "0 to 0.3 eV": 0.31, "0 to 1.5 eV": 0.56}, "shares_at_the_fermi_level_percent": {"Zr 4d": 54, "In 5p": 18, "Co 3d": 15, "Sn 5p": 4, "In 5s": 3, "Sn 5s": 1, "the rest": 6}, "states_at_the_fermi_level_per_eV_per_atom_of_its_element": {"Zr 4d": 0.42, "Co 3d": 0.23, "In 5s": 0.022, "In 5p": 0.13, "Sn 5s": 0.027, "Sn 5p": 0.13}}, "structure": {"cell": {"a": 7.446, "b": 3.258, "c": 9.246, "beta": 95.11}, "sites": [["Zr", "2m", 0.2948, 0, 0.559], ["Zr", "2m", 0.3144, 0, 0.149], ["Co", "2n", 0.4259, 0.5, 0.3667], ["In", "2n", 0.042, 0.5, 0.3315], ["In", "2n", 0.3415, 0.5, 0.8522], ["Sn", "1b", 0, 0.5, 0]], "relaxed_in": "r²SCAN", "starting_structure": "a calculated one, made by putting other elements into a structure from the Materials Project or the Crystallography Open Database and relaxing it with the learned potential PET-OMat"}, "ground_state": {"method": "r²SCAN", "program": "our DFT code", "energy_above_hull_meV_per_atom": 22, "magnetic_order": "antiferromagnetic"}, "notes_on_the_results": {"notes": ["Within 1.5 eV of the Fermi level the density of states, per eV and atom and averaged over about 0.1 eV, is highest (1.34) at the lower end of that range. Within 1.5 eV of the Fermi level it is lowest (0.27) at +0.05 eV."]}, "run_times": {"this_property": ["Our DFT code, r²SCAN single point with density of states (22 atoms, 132 k-points, 700-point k-mesh for the density of states, spin-polarised): 3.4 min on 16 vCPUs (AMD EPYC)."]}}